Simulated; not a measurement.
{"formula": "Tl3YSc2Te6", "space_group": "C2/m", "property": "Bader charges", "method": {"name": "r²SCAN+rVV10, with Bader's analysis of the density", "program": "our DFT code", "known_error": "In our tests on over 100 crystals, our DFT code's and VASP's mean charges of an element differed by 0.01 e in the median, and by about 0.3 e at most, in perchlorates, where our DFT code's match a calculation with all the electrons."}, "notes": ["A Bader charge is not an oxidation state: in a salt it's usually smaller, and in an alloy it also counts how the atoms share the space.", "Our own script averages the atoms' charges, and gives any maximum of the density on a bond between two like atoms of a non-metal or metalloid to those atoms.", "The values leave out spin–orbit coupling.", "The remaining notes are on the crystal's structure and ground state.", "The ground state's two gaps alone don't show whether spin–orbit coupling has inverted the bands.", "With spin–orbit coupling a gap in r²SCAN+rVV10 is usually too narrow, unless the bands are inverted, so it needn't be nearer the real one than the gap without."], "caution": "The crystal's structure or ground state is in some doubt; see the notes after the results.", "values": {"mean_charges_e": {"Tl": 0.49, "Y": 1.84, "Sc": 1.7, "Te": -1.12}, "mean_basin_volumes_Å3": {"Tl": 31.3, "Y": 16.4, "Sc": 12.1, "Te": 41.8}}, "structure": {"cell": {"a": 7.435, "b": 12.866, "c": 8.428, "beta": 107.08}, "sites": [["Tl", "2a", 0, 0, 0], ["Tl", "4g", 0, 0.3385, 0], ["Y", "2d", 0, 0.5, 0.5], ["Sc", "4h", 0, 0.1674, 0.5], ["Te", "4i", 0.2228, 0, 0.7053], ["Te", "8j", 0.2425, 0.3274, 0.7097]], "relaxed_in": "r²SCAN+rVV10", "starting_structure": "a calculated one from the Alexandria database"}, "ground_state": {"method": "r²SCAN+rVV10", "program": "our DFT code", "energy_above_hull_meV_per_atom": 5, "magnetic_order": "none"}, "notes_on_the_results": {"notes": ["The remaining notes are on the crystal's structure and ground state.", "In r²SCAN+rVV10, a gap as narrow as this crystal's is often half the real one, or less."]}, "run_times": {"this_property": ["Our DFT code, r²SCAN+rVV10 single point with Bader charges (12 atoms, 100 k-points): 21 s on 16 vCPUs (Intel Xeon)."]}}